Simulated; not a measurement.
{"formula": "In3AlSb4", "space_group": "I-42m", "property": "point defect", "of": {"defect": "Er on In's site", "site": ["In", "2a", 0, 0, 0]}, "method": {"name": "HSE06 supercell at one k-point, with the atoms held where r²SCAN+rVV10 left them after a search in PBEsol, and corrected for its size, with the 4f electrons of Er held in the core, as many as Er³⁺ has", "program": "VASP 6.6.1, with our DFT code for the band gap and the permittivities, and pydefect 0.10.1 for the correction", "known_error": "This sort of defect wasn't checked systematically, but donors' levels deeper than 0.1 eV were 0.3 eV from measured ones on average, and anion vacancies' 0.5 eV; any level at which the 4f shell of Er gains or loses an electron is missing, and so is any charge that needs one."}, "notes": ["Charges from +2 to −4 were calculated, in a supercell of 48 atoms whose images lie 12.0 Å apart. There, at one mean-value k-point, away from Γ, VASP relaxed 26 defect structures with PBEsol, and then, with r²SCAN+rVV10, the best at each charge that the defect held. A relaxation stops, often at its first step in the second functional, once it is predicted to gain under 4 meV more in the first or 8 meV in the second, and that gain is counted. One that runs out of steps may have up to 50 meV left. The size correction (after Kumagai and Oba) uses a static permittivity of 15.1 to 15.2 by axis. Of two sites it is on the one that is lowest at a charge of 0, by 0.07 eV in PBEsol. Its other charges were started only there, and on another site its levels may differ.", "The 4f electrons of Er are held in the core, so any band edge, level or trapping that they would bring is left out.", "An electron that might trap itself beside it wasn't sought. Only the nearest neighbours are listed, so longer bonds may be left out.", "The remaining notes are on the crystal's structure and ground state.", "Without spin–orbit coupling, a narrow gap in r²SCAN+rVV10 of a compound of Sb, Te, Hg or Tl can be too wide as well as too narrow.", "With spin–orbit coupling a gap in r²SCAN+rVV10 is usually too narrow, so it needn't be nearer the real one than the gap without."], "values": {"host_band_gap_eV": 0.83, "stable_charges": [0], "transition_levels": []}, "structure": {"cell": {"a": 6.425, "c": 12.845}, "sites": [["In", "2a", 0, 0, 0], ["In", "4d", 0, 0.5, 0.25], ["Al", "2b", 0, 0, 0.5], ["Sb", "8i", 0.2395, 0.2395, 0.3792]], "relaxed_in": "r²SCAN+rVV10", "starting_structure": "a guess, made by putting other elements into another crystal's structure, and relaxing or resizing it with learned potentials"}, "ground_state": {"method": "r²SCAN+rVV10", "program": "our DFT code", "energy_above_hull_meV_per_atom": 1, "magnetic_order": "none"}, "notes_on_the_results": {"notes": ["VASP then ran HSE06 on one of the defect's structures and on the perfect cell, with the atoms held. Those are the states that were stable in r²SCAN or might become so, and the hybrid hasn't tested any other charge. The valence-band top is the perfect cell's highest level, moved by r²SCAN's step from its k-point to the true top, and the gap of 0.8 eV is HSE06's by our DFT code. These values leave out spin–orbit coupling, which narrows the ground state's gap by 0.22 eV.", "The defect is neutral at every Fermi level, with no level found in the gap. No positive state was found to be stable in the gap. No negative state was found to be stable in the gap.", "Counting from the valence-band top, the study from r²SCAN+rVV10's energies, in the same gap, has no level in the gap.", "At a charge of 0, it has 4 Sb at 2.92 Å, where In had 4 Sb at 2.83 Å."]}, "run_times": {"this_property": ["Our DFT code, r²SCAN single point, 2 runs (8 atoms): 7 s (32 k-points) and 11 s (147 k-points) on 4 vCPUs (AMD EPYC).", "Our DFT code, r²SCAN single point with band energies, 3 runs (8 atoms): from 11 s (5×5×5 k-mesh, bands at 3 k-points) to 20 s (5×5×5 k-mesh, bands at 61 k-points) on 4 vCPUs, summing to 48 s.", "Our DFT code, HSE06 single point with band energies (8 atoms, 75 k-points, bands at 1 k-point): 52 s on 16 vCPUs (AMD EPYC).", "Our DFT code, r²SCAN DFPT Γ-point phonons, permittivity and Born charges with their ground state (8 atoms, 147 k-points, further k-points of its own for the field's response): 71 s on 16 vCPUs (AMD EPYC).", "pydefect, finite-size charge corrections, 25 runs: 2 to 4 s each on 4 vCPUs, summing to 59 s.", "Its runs, timed or not, include those on the perfect crystal, and the semilocal search for the defect's structures."]}}